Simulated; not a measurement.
{"formula": "Mg2P2Se6", "space_group": "R-3", "property": "point defect", "of": {"defect": "interstitial H"}, "method": {"name": "DD-RSH-CAM supercell at one k-point, with the atoms held where r²SCAN+rVV10 left them after a search in PBEsol, and corrected for its size", "program": "VASP 6.6.1, with our DFT code for the band gap and the permittivities, and pydefect 0.10.1 for the correction", "known_error": "Hydrogen's levels were 0.13 eV from measured ones on average in eight semiconductors, though in wide gaps it came out deep where a shallow state is also seen."}, "notes": ["Charges from +1 to −1 were calculated, in a supercell of 50 atoms whose images lie 10.0 Å apart. There, at one mean-value k-point, away from Γ, VASP relaxed eleven defect structures with PBEsol, and then, with r²SCAN+rVV10, the best at each charge that the defect held. A relaxation stops, often at its first step in the second functional, once it is predicted to gain under 4 meV more in the first or 8 meV in the second, and that gain is counted. One that runs out of steps may have up to 50 meV left. The size correction (after Kumagai and Oba) uses a static permittivity of 5.0 to 10.5 by axis.", "Only its likeliest places were calculated, so a lower one may have been missed. Only the nearest neighbours are listed, so longer bonds may be left out.", "The remaining notes are on the crystal's structure and ground state.", "The gap in r²SCAN+rVV10 is typically 20 to 30% too narrow, by our tests."], "values": {"host_band_gap_eV": 3.43, "stable_charges": [1, -1], "transition_levels": [{"charges": "+1/-1", "above_valence_band_eV": 1.66, "below_conduction_band_eV": 1.77}]}, "structure": {"cell": {"a": 6.394, "c": 20.234}, "sites": [["Mg", "6c", 0, 0, 0.1678], ["P", "6c", 0, 0, 0.4451], ["Se", "18f", 0.0016, 0.3384, 0.2514]], "relaxed_in": "r²SCAN+rVV10", "starting_structure": "a measured one from the Crystallography Open Database"}, "ground_state": {"method": "r²SCAN+rVV10", "program": "our DFT code", "energy_above_hull_meV_per_atom": 0, "magnetic_order": "none"}, "notes_on_the_results": {"notes": ["VASP then ran DD-RSH-CAM on three of the defect's structures and on the perfect cell, with the atoms held. Those are the states that were stable in r²SCAN or might become so, and the hybrid hasn't tested any other charge. The valence-band top is the perfect cell's highest level, moved by r²SCAN's step from its k-point to the true top, and the gap of 3.4 eV is DD-RSH-CAM's by our DFT code. DD-RSH-CAM's share of exact exchange falls from 100% at short range to 17% at long range, which is the inverse of the crystal's electronic permittivity, and is half way between at 0.4 Å.", "As the Fermi level rises through the gap, the defect's charge goes from +1 to −1. (+1/−1) lies 1.66 eV above the valence-band top and 1.77 eV below the conduction-band bottom. It takes more than one electron at once (negative U), and there the charge 0 lies 0.51 eV higher.", "Counting from the valence-band top, the study from r²SCAN+rVV10's energies, in HSE06's gap of 3.0 eV, has (+1/−1) at 1.32 eV. That puts (+1/−1) 1.69 eV below HSE06's conduction-band bottom.", "At a charge of +1, it has 1 Se at 1.54 Å. At a charge of −1, it has 1 P at 1.40 Å."]}, "run_times": {"this_property": ["Our DFT code, r²SCAN DFPT permittivity and Born charges with their ground state (10 atoms, 81 k-points, further k-points of its own for the field's response): 40 s on 16 vCPUs (AMD EPYC).", "Our DFT code, RPA@r²SCAN dielectric matrix at one q-point with its ground state (10 atoms, 4 k-points, 996 empty bands, 150 eV screening cutoff): 14 s on 16 vCPUs (AMD EPYC).", "Our DFT code, DD-RSH-CAM single point (10 atoms, 50 k-points): 41 s on 16 vCPUs (AMD EPYC).", "Our DFT code, DD-RSH-CAM's screened stand-in single point with band energies (10 atoms, 50 k-points, bands at 4 k-points): 59 s on 16 vCPUs (AMD EPYC).", "Our DFT code, r²SCAN single point, 2 runs (10 atoms): 6 s (50 k-points) and 24 s (196 k-points) on 4 vCPUs (Intel Xeon).", "Our DFT code, r²SCAN single point with band energies, 4 runs (10 atoms): from 7 s (50 k-points, bands at 45 k-points) to 22 s (50 k-points, bands at 65 k-points) on 4 vCPUs, summing to 48 s.", "Our DFT code, HSE06 single point with band energies (10 atoms, 50 k-points, bands at 4 k-points): 74 s on 16 vCPUs (AMD EPYC).", "Our DFT code, r²SCAN DFPT Γ-point phonons, permittivity and Born charges with their ground state (10 atoms, 81 k-points, further k-points of its own for the field's response): 52 s on 16 vCPUs (AMD EPYC).", "pydefect, finite-size charge corrections, 13 runs: 2 s each on 4 vCPUs (Intel Xeon), summing to 26 s.", "Its runs, timed or not, include those on the perfect crystal, and the semilocal search for the defect's structures."]}}